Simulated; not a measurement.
{"formula": "ScMg2CSb", "space_group": "P4/mmm", "property": "optical response and colour of a metal", "method": {"name": "r²SCAN", "program": "dft", "known_error": "In our tests on 21 metals, its reflectance near 633 nm missed the measured one by 4 percentage points in the median, but by 19 to 28 in copper, TiN and AuAl₂, and in an earlier test by 38 in VN."}, "notes": ["The spectrum is that of independent particles, without local fields or spin–orbit coupling. The free electrons' damping isn't calculated, but taken as 0.1 eV. The transitions between bands are smeared by 0.1 eV, and their lifetimes, which would smooth peaks and dips, are left out.", "A reflectance is a flat surface's at normal incidence, and the colour is that of its mirror reflection in daylight. They and ε are means over polarisations. The film is free-standing and has that mean ε, and the sunlight is AM1.5G. The sphere is far smaller than the wavelength, and a value for a range is a mean over photon energy.", "The lowest plasmon is taken as the first energy at which ε₁ rises through zero with an ε₂ under 2, or under 5 if that zero is sharp. The strongest peak of energy loss can lie far higher. Over 8 eV ε₁ often grazes zero, so the plasmon can be many eV wide, and another zero could have counted. Its energy hasn't been tested against measurement."], "structure": {"cell": {"a": 4.393, "c": 4.589}, "sites": [["Sc", "1a", 0, 0, 0], ["Mg", "2e", 0, 0.5, 0.5], ["C", "1b", 0, 0, 0.5], ["Sb", "1c", 0.5, 0.5, 0]], "relaxed_in": "r²SCAN", "starting_structure": "a calculated one from the Alexandria database"}, "values": {"unscreened_plasma_energy_of_free_electrons_eV": 2.2, "least_unscreened_plasma_energy_over_polarisations_eV": 1.75, "polarisation_of_plasmon_and_onset": "across c", "lowest_plasmon_eV": 15.35, "interband_onset_eV": null, "reflectance_percent": {"450 nm": 49, "550 nm": 46, "633 nm": 44, "650 nm": 44}, "permittivity_at_633_nm": {"ε1": 13, "ε2": 16}, "interband_ε2": {"0.5 eV": 4.7, "0.75 eV": 5.5, "1 eV": 5.8, "1.25 eV": 9.6, "1.5 eV": 14, "2 eV": 16, "3 eV": 14, "5 eV": 9.0}, "colour_CIELAB": {"L*": 73, "a*": -1, "b*": -3, "C*": 3}, "sunlight_absorbed_by_an_opaque_piece_percent": 57, "daylight_through_a_10_nm_film_percent": 24, "width_of_hyperbolic_range_eV": 0.0, "absorption_of_a_small_sphere_in_water_um2_per_um3": {"400 to 700 nm": 11, "700 to 1350 nm": 3.3}, "mean_interband_ε2_from_800_to_2500_nm": 7.7}, "ground_state": {"method": "r²SCAN", "program": "dft", "energy_above_hull_meV_per_atom": 0, "magnetic_order": "none"}, "notes_on_the_results": {"notes": ["The free electrons' plasma energy is 2.20 eV (2.4 across c and 1.7 along c). The plasmon is given for light polarised across c, where the crystal conducts best. That polarisation's ε₁ first rises through zero at 0.58 eV, but with an ε₂ of 7.6 that is too damped to count as a plasmon. The lowest zero that is sharp, or has little loss, is the plasmon at 15.35 eV.", "Up to 8 eV, the mean ε₂ of the transitions between bands has a local peak of 19 at 2.4 eV. For light polarised across c, the ε₂ of the transitions between bands is already over 1 at 0.3 eV, the lowest energy that is looked at, so no onset is given. A clear window, in which it stays under 1 just above the plasmon, is looked for only where the plasmon lies under 5 eV.", "At 633 nm, by axis, ε is 11 + 11i across c and 17 + 25i along c. Depending on the polarisation, it reflects 39% across c and 52% along c, a contrast of 13 points.", "The absorption of a small sphere of it in water has no strong, clear peak between 0.5 and 5 eV, but rises to 56 μm² per μm³ by 5 eV. The sphere's plasmon needs ε₁ near −3.5 and a small ε₂.", "From 2.56 eV to 4.05 eV, ε₁ is negative for one polarisation and positive for another, and that is the widest of several such stretches. But to count as hyperbolic it has to be larger in size than ε₂ in both, and no such range is 0.05 eV wide. Within that stretch it comes nearest at 2.92 eV, where ε is 4.5 + 15i across c and −4.7 + 16i along c."]}, "run_times": {"this_property": ["r²SCAN single point with independent-particle optics (5 atoms, 686 k-points, 58 bands, k·p interpolation between the k-points): 32 s on 4 vCPUs (AMD EPYC)."]}}